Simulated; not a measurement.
{"formula": "YPTeSe3", "space_group": "P-1", "property": "effective masses", "method": {"name": "r²SCAN+rVV10 without spin–orbit coupling or phonons, as the bare bands' conductivity masses, averaged over each edge's carriers at 300 K", "program": "The DFT code and BoltzTraP2 26.3.1", "known_error": "In our tests against HSE06 with spin–orbit coupling, r²SCAN's mean masses were 8% off for the electrons of 12 semiconductors and 13% off for the holes of nine, which were mostly too light."}, "notes": ["A carrier's mass is the harmonic mean over directions.", "The distance to the next band is the least at one k-point, among the states within 0.1 eV of the edge.", "Spin–orbit coupling on its heavy atoms can change the masses markedly.", "Coordinates of k are in the reciprocal axes of the conventional cell.", "The remaining notes are on the crystal's structure and ground state.", "Without spin–orbit coupling, a narrow gap in r²SCAN+rVV10 of a compound of Sb, Te, Hg or Tl can be too wide as well as too narrow."], "values": {"electron_mass_mₑ": 0.87, "electron_masses_by_direction_mₑ": {"at 18° from the normal to the bc plane": 0.63, "at 11° from [011]": 0.91, "at 17° from [1−11]": 1.3}, "electron_mass_within_layers_mₑ": 0.8, "electron_density_of_states_mass_mₑ": 1.3, "effective_density_of_conduction_states_at_300_K_per_cm3": 3.9e+19, "conduction_bottom_at": "near k = (0.1, 0.04, 0.37)", "distance_to_the_next_conduction_band_eV": 0.46, "hole_mass_mₑ": 0.58, "hole_masses_by_direction_mₑ": {"at 3° from the normal to the ac plane": 0.25, "along [101]": 1.3, "at 4° from [10−1]": 2.1}, "hole_mass_within_layers_mₑ": 0.44, "hole_density_of_states_mass_mₑ": 0.83, "effective_density_of_valence_states_at_300_K_per_cm3": 1.9e+19, "valence_top_at": "Γ", "distance_to_the_next_valence_band_eV": 0.63}, "structure": {"cell": {"a": 6.779, "b": 6.881, "c": 7.113, "alpha": 88.6, "beta": 86.75, "gamma": 87.97}, "sites": [["Y", "2i", 0.1996, 0.2322, 0.068], ["P", "2i", 0.3016, 0.7512, 0.7922], ["Te", "2i", 0.3738, 0.7588, 0.1279], ["Se", "2i", 0.0984, 0.0066, 0.7401], ["Se", "2i", 0.1019, 0.5073, 0.7487], ["Se", "2i", 0.4318, 0.2539, 0.3919]], "relaxed_in": "r²SCAN+rVV10", "starting_structure": "a calculated one from the Open Quantum Materials Database"}, "ground_state": {"method": "r²SCAN+rVV10", "program": "dft", "energy_above_hull_meV_per_atom": 74, "magnetic_order": "none"}, "run_times": {"this_property": ["r²SCAN+rVV10 single point with band energies, 6 runs (12 atoms, 90 k-points): from 8 s (bands at 1 k-point) to 26 s (bands at 320 k-points) on 16 vCPUs (AMD EPYC), summing to 1.8 min.", "BoltzTraP2, band interpolation and Boltzmann transport (12 atoms, 4 bands, 592 irreducible k-points): 7 s on 4 vCPUs (AMD EPYC).", "Together these used 30 vCPU-minutes."]}}